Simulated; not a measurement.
{"formula": "Mg4Pd2Pt", "space_group": "R-3m", "property": "electric field gradients and quadrupole couplings", "method": {"name": "r²SCAN", "program": "our DFT code", "known_error": "These runs use's own PAW data, which differ from the ground state's."}, "notes": ["The gradients are for atoms at rest. Vzz is the tensor's principal value of largest size. A coupling is the size of eQVzz/h, for the isotope's tabulated quadrupole moment Q (Stone, IAEA, INDC(NDS)-0833, 2021). A site's number counts its element's sites in the structure's order.", "Spin–orbit coupling is left out, which can move the gradients at and beside Pt. In our tests it moved some heavy elements' by next to nothing, and Bi's in Bi₂Se₃ by over half.", "We haven't compared a gradient at Pt with measurement, so the known error doesn't cover it."], "caution": "Some of these results are doubtful; see the notes after them.", "structure": {"cell": {"a": 4.466, "c": 21.397}, "sites": [["Mg", "6c", 0, 0, 0.1276], ["Mg", "6c", 0, 0, 0.3797], ["Pd", "6c", 0, 0, 0.2542], ["Pt", "3a", 0, 0, 0]], "relaxed_in": "r²SCAN", "starting_structure": "a calculated one from the Alexandria database"}, "values": {"sites": {"Mg1": {"Vzz_1e21_V_per_m2": -1.58, "asymmetry": 0.0, "isotope": "25Mg", "quadrupole_coupling_size_MHz": 7.58, "highest_NQR_line_MHz": 2.27}, "Mg2": {"Vzz_1e21_V_per_m2": 1.51, "asymmetry": 0.0, "isotope": "25Mg", "quadrupole_coupling_size_MHz": 7.24, "highest_NQR_line_MHz": 2.17}, "Pd": {"Vzz_1e21_V_per_m2": 1.01, "asymmetry": 0.0, "isotope": "105Pd", "quadrupole_coupling_size_MHz": 16.1, "highest_NQR_line_MHz": 4.84}, "Pt": {"Vzz_1e21_V_per_m2": -1.98, "asymmetry": 0.0, "Vzz_axis": "along c (towards a neighbouring Mg)"}}}, "ground_state": {"method": "r²SCAN", "program": "our DFT code", "energy_above_hull_meV_per_atom": 80, "magnetic_order": "none"}, "notes_on_the_results": {"notes": ["At Pt, a coarser mesh of k-points changes the gradient by 14%.", "By Löwdin's projections in our DFT code, Pt's d orbitals hold 9.48 electrons, and dxy + dx²−y² − (dxz + dyz)/2 − dz² is +0.02, with z along the axis of Vzz. These counts move charge from anions to cations, so they compare only between sites with like neighbours, and to about 0.03 electron. A positive imbalance makes Vzz more positive, but uneven p orbitals, which aren't counted, often outweigh it.", "The gradient at Pd and Pt is what is left of large parts that cancel. In our repeats of gradients over 0.3 × 10²¹ V/m² that passed our other checks, our DFT code's and VASP's sizes differed by over a quarter at 3 of 36 sites of Pd.", "At Mg1, Mg2 and Pd, a coarser mesh of k-points may change the gradient by up to a quarter, or by 0.04 × 10²¹ V/m² where it is small."]}, "run_times": {"this_property": ["Our DFT code, r²SCAN single point with electric field gradients (7 atoms, 4,000 k-points): 95 s on 4 vCPUs (Intel Xeon).", "Our DFT code, r²SCAN single point with electric field gradients on a coarser k-mesh as a check (7 atoms, 1,568 k-points): 31 s on 4 vCPUs (Intel Xeon).", "Our DFT code, r²SCAN single point (7 atoms, 864 k-points): 17 s on 4 vCPUs (AMD EPYC).", "Together these used 9.5 vCPU-minutes."]}}